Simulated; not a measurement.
{"material": "amorphous Hf₅₉Al₄₁ oxide", "family": "amorphous high-κ oxides", "design": {"base": "Al", "second": "Hf", "second_percent": 59, "third": null, "third_percent": 0, "fourth": null, "fourth_percent": 0, "nitrogen": 0}, "nominal_atomic_percent": {"Al": 14.67, "Hf": 21.11, "O": 64.22}, "method": "One cell of this glass, which learned potentials quenched from the melt and DFT then relaxed. One cell's values scatter about the glass's. Springs kept the hot anions from pairing. So fast a quench leaves more disorder than a real glass has, and the composition may really crystallise or unmix. VASP then calculated the cells in r²SCAN+rVV10 at one k-point, without spin. A cell counts as relaxed if no force is over 0.15 eV/Å. A learned potential proposes how the ions follow a strain or a field, and directions in which it slides are pinned. That can leave one cell's modulus a fifth too high. The moduli are Voigt's averages, an upper bound. Neighbours are counted within 1.32 times the cation's usual distance to its three nearest anions, and their means are over the cations. The mean bond length averages each kind of bond's median. The formation energy is from the elements' crystals and molecules, whose runs had their own cutoff and k-meshes, with no correction. The electrons' responses are plain r²SCAN's. The spectrum is of independent electrons on a finer mesh, with the empty bands raised by HSE06's shift. Tauc's line is fitted where α is 30,000 to 200,000 per cm, and no gap is given where it ends well below the cells' lowest transitions. The index is at 633 nm, from ε∞ in a finite field, with that spectrum's dispersion.", "check_against_measurements": {"summary": "Against measurements on dense films and bulk glasses of oxides and oxynitrides, this method's mean error, and its root-mean-square error in a change, were: density 1% low and 5% (45 cases); Young's modulus 18% low and 21% (29 cases); index 1% high and 3% (34 cases); dielectric constant κ 3% low and 37% (76 cases); Tauc gap 13% low and 23% (31 cases, and 1 with no value). Over amorphous materials of all sorts, they were 1% high and 2% for 50 bond lengths, and 1% high and 13% for 53 coordination numbers. No formation energy or thermal conductivity was compared.", "properties": {"density": {"bar": "met", "least_change_taken_as_resolved": "12%"}, "Young's modulus": {"bar": "missed, with an error in a change of 21% (23% among films), against a bar of 11% and 64% for predicting no change", "least_change_taken_as_resolved": "26%"}, "refractive index": {"bar": "missed, with an error in a change of 4.1% among films, against a bar of 3.5% and 19% for predicting no change", "least_change_taken_as_resolved": "7%"}, "dielectric constant κ": {"bar": "missed, with an error in a change of 37% (45% among films), against a bar of 15% and 90% for predicting no change", "least_change_taken_as_resolved": "57%"}, "Tauc gap": {"bar": "missed, with an error in a change of 23%, against a bar of 9% and 39% for predicting no change", "least_change_taken_as_resolved": "26%"}, "mean bond length": {"bar": "missed, with an error in a change of 2.7% among films, against a bar of 2% and 22% for predicting no change", "least_change_taken_as_resolved": "4%"}, "mean coordination number": {"bar": "missed, with an error in a change of 13% (15% among films), against a bar of 10% and 69% for predicting no change", "least_change_taken_as_resolved": "17%"}}}, "atoms_in_the_cell": {"Al": 14, "Hf": 21, "O": 63}, "density_g_per_cm3": 7.52, "youngs_modulus_gpa": 165.077, "mean_coordination": 5.771, "mean_bond_length_angstrom": 2.016, "formation_energy_ev_per_atom": -3.536, "static_dielectric_constant": 16.486, "refractive_index": 1.961, "tauc_gap_ev": 5.804, "bulk_modulus_gpa": 138.476, "shear_modulus_gpa": 63.427, "electronic_dielectric_constant": 3.752, "hse06_gap_between_levels_at_gamma_ev": 5.776, "failures": [], "structure_from_the_learned_potential": {"cubic_cell_side_angstrom": 10.463, "positions_angstrom": {"Al": [[7.148, 6.843, 6.955], [9.41, 2.881, 3.318], [3.779, 3.777, 3.187], [3.0, 9.382, 1.696], [6.916, 5.837, 9.447], [7.613, 3.503, 0.371], [1.498, 1.81, 2.821], [0.519, 7.354, 2.604], [5.021, 2.807, 10.358], [0.072, 4.304, 5.364], [5.8, 3.507, 7.969], [4.899, 8.547, 10.189], [2.427, 5.729, 4.474], [6.07, 2.507, 2.441]], "Hf": [[8.212, 9.202, 9.123], [10.436, 7.363, 6.457], [4.747, 0.549, 4.338], [2.718, 0.923, 9.957], [7.728, 4.066, 5.751], [8.035, 0.915, 6.25], [4.589, 5.96, 1.162], [2.089, 9.453, 4.816], [2.369, 2.32, 5.824], [8.495, 8.629, 4.03], [0.74, 7.546, 9.587], [0.828, 10.416, 7.806], [5.029, 0.349, 7.443], [1.151, 4.691, 1.258], [10.428, 10.334, 0.965], [2.668, 4.591, 8.77], [3.681, 7.78, 7.08], [10.186, 2.968, 8.522], [7.2, 0.019, 1.295], [8.079, 5.466, 2.541], [5.386, 6.855, 4.242]], "O": [[7.864, 5.324, 0.461], [8.642, 0.392, 10.444], [9.7, 1.251, 7.454], [8.628, 3.025, 9.577], [9.206, 7.08, 2.81], [9.499, 4.0, 6.774], [4.943, 2.593, 3.774], [6.137, 4.083, 9.704], [6.826, 2.646, 6.82], [1.0, 5.752, 5.652], [8.277, 2.309, 4.708], [7.575, 7.34, 8.596], [1.443, 5.919, 3.033], [3.824, 7.851, 1.083], [9.688, 8.591, 10.461], [1.588, 3.335, 7.379], [0.447, 8.199, 4.424], [4.201, 1.694, 6.071], [10.244, 1.503, 2.391], [2.984, 5.242, 0.26], [5.562, 7.226, 6.342], [2.647, 6.64, 8.412], [6.272, 6.378, 2.316], [0.634, 6.613, 0.842], [0.83, 4.139, 9.781], [7.133, 10.37, 7.918], [8.983, 9.977, 5.311], [0.67, 1.256, 9.574], [6.435, 1.954, 0.69], [3.343, 7.126, 5.092], [6.553, 8.428, 3.943], [9.128, 4.628, 4.28], [1.68, 8.562, 6.772], [4.629, 8.97, 8.448], [2.84, 0.607, 8.003], [3.281, 2.811, 10.024], [4.923, 3.737, 1.567], [6.192, 0.722, 2.878], [10.416, 6.424, 8.174], [9.866, 4.151, 1.991], [1.24, 8.905, 2.072], [0.578, 2.875, 4.445], [8.487, 7.215, 5.845], [2.928, 4.032, 4.809], [3.666, 9.431, 3.351], [6.652, 5.335, 4.598], [1.968, 0.643, 1.443], [1.263, 0.495, 5.905], [9.863, 8.951, 7.868], [6.978, 5.145, 7.549], [3.99, 5.595, 3.193], [5.443, 6.716, 9.949], [5.25, 1.877, 8.766], [8.764, 9.763, 2.338], [7.635, 3.344, 2.307], [2.295, 3.293, 2.284], [4.108, 10.171, 0.394], [4.277, 4.31, 7.723], [6.591, 9.069, 0.094], [1.583, 9.4, 9.673], [2.602, 1.089, 4.021], [3.856, 9.596, 5.922], [6.181, 0.214, 5.673]]}}, "structure_relaxed_by_dft": {"cubic_cell_side_angstrom": 10.427, "positions_angstrom": {"Al": [[7.111, 6.821, 6.926], [9.445, 2.932, 3.393], [3.768, 3.771, 3.223], [3.009, 9.372, 1.686], [6.869, 5.812, 9.406], [7.54, 3.508, 0.403], [1.517, 1.83, 2.874], [0.511, 7.332, 2.546], [4.96, 2.789, 10.338], [0.196, 4.156, 5.62], [5.735, 3.473, 7.93], [4.877, 8.514, 10.143], [2.405, 5.699, 4.459], [6.046, 2.505, 2.45]], "Hf": [[8.214, 9.164, 9.128], [10.398, 7.301, 6.406], [4.766, 0.538, 4.331], [2.7, 0.889, 9.877], [7.682, 4.046, 5.723], [8.045, 0.91, 6.21], [4.567, 5.919, 1.134], [2.1, 9.363, 4.743], [2.413, 2.213, 5.896], [8.499, 8.602, 4.013], [0.797, 7.55, 9.494], [0.829, 10.329, 7.71], [5.113, 0.353, 7.393], [1.147, 4.686, 1.257], [10.359, 10.391, 1.024], [2.576, 4.595, 8.697], [3.675, 7.786, 7.037], [10.1, 2.896, 8.546], [7.124, 0.008, 1.295], [8.033, 5.441, 2.593], [5.357, 6.877, 4.186]], "O": [[7.79, 5.313, 0.471], [8.561, 0.412, 0.007], [9.682, 1.198, 7.444], [8.532, 3.005, 9.561], [9.166, 7.064, 2.764], [9.355, 3.951, 6.858], [4.951, 2.605, 3.793], [6.047, 4.077, 9.661], [6.787, 2.597, 6.812], [0.993, 5.724, 5.617], [8.25, 2.282, 4.688], [7.568, 7.298, 8.567], [1.468, 5.929, 2.988], [3.796, 7.826, 1.067], [9.766, 8.67, 10.426], [1.387, 3.469, 7.169], [0.413, 8.151, 4.38], [4.296, 1.687, 6.042], [10.227, 1.555, 2.417], [2.945, 5.238, 0.21], [5.532, 7.216, 6.294], [2.68, 6.631, 8.369], [6.225, 6.393, 2.284], [0.626, 6.608, 0.792], [0.829, 4.026, 9.762], [7.156, 10.329, 7.9], [9.005, 9.884, 5.363], [0.618, 1.142, 9.607], [6.388, 1.953, 0.705], [3.291, 7.156, 5.042], [6.548, 8.435, 3.896], [9.156, 4.577, 4.361], [1.671, 8.511, 6.698], [4.592, 9.008, 8.418], [2.666, 0.936, 7.845], [3.226, 2.788, 9.993], [4.883, 3.73, 1.569], [6.182, 0.736, 2.89], [0.059, 6.329, 8.132], [9.823, 4.183, 2.021], [1.248, 8.906, 2.077], [0.607, 2.813, 4.496], [8.445, 7.169, 5.819], [2.926, 4.006, 4.836], [3.704, 9.387, 3.328], [6.677, 5.368, 4.528], [1.986, 0.665, 1.437], [1.231, 0.428, 5.802], [9.868, 8.821, 7.893], [6.873, 5.124, 7.505], [3.977, 5.582, 3.19], [5.387, 6.703, 9.872], [5.205, 1.833, 8.764], [8.722, 9.781, 2.358], [7.585, 3.365, 2.316], [2.288, 3.309, 2.305], [4.132, 10.157, 0.406], [4.158, 4.174, 7.658], [6.583, 8.991, 0.087], [1.797, 9.327, 9.423], [2.659, 1.096, 4.027], [3.843, 9.599, 5.923], [6.23, 0.154, 5.639]]}}, "run_times": ["melt and quench on the learned potential PET-MAD-S 1.6 (with VASP's single points, to correct its pressure), 4 runs (98 atoms): 2,858 to 3,148 s each on 4 vCPUs (Intel Xeon).", "r²SCAN+rVV10 relaxation in VASP, 6 runs (98 to 103 atoms): 214 to 661 s each on 16 vCPUs (AMD EPYC, Intel Xeon).", "r²SCAN response to a field in VASP, 4 runs (98 to 103 atoms): 679 to 1,653 s each on 16 vCPUs (AMD EPYC).", "r²SCAN+rVV10 force constants in VASP, 4 runs (98 to 103 atoms): 515 to 835 s each on 16 vCPUs (AMD EPYC, Intel Xeon).", "r²SCAN+rVV10 elastic constants in VASP, 6 runs (98 to 103 atoms): 695 to 1,142 s each on 16 vCPUs (AMD EPYC, Intel Xeon).", "HSE06 levels in VASP, 4 runs (98 to 103 atoms): 125 to 181 s each on 16 vCPUs (AMD EPYC, Intel Xeon).", "r²SCAN optical spectrum in VASP, 4 runs (98 to 103 atoms): 430 to 606 s each on 16 vCPUs (AMD EPYC).", "melt and quench on the learned potential PET-MAD-S 1.6, 2 runs (103 atoms): 4,311 to 4,903 s each on 4 vCPUs (Intel Xeon)."]}